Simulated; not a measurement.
{"formula": "Tb3ONSe2", "space_group": "C2/m", "property": "elastic stiffness", "method": {"name": "r²SCAN, from the stresses under strains of about 1% with the atoms relaxed, at 0 K", "program": "our DFT code", "known_error": "In our tests of r²SCAN on semiconductors and insulators without moments, the bulk modulus was typically 6% from the measured one (167 crystals), and the shear modulus 4%, mostly too high (57)."}, "notes": ["The constants are the independent ones, in Voigt's notation, with x along a and y in the plane of a and b.", "The first three moduli are a polycrystal's, as Hill's means of Reuss's and Voigt's bounds, and they give the sound speeds and the Debye temperature. The hydrostatic bulk modulus is a single crystal's, in the limit of zero pressure. The minimum conductivity is Cahill's estimate of what vibrations alone would carry in the same solid fully disordered, at high temperature, and isn't the crystal's.", "An elastically stable crystal can still have unstable vibrations.", "With 4f held in the core, any softening from those electrons' order or their response to a strain is left out. In our tests on 19 such crystals of trivalent lanthanides, eight of them elements, the bulk modulus was typically 4% from the measured one.", "The remaining notes are on the crystal's structure and ground state.", "Tb is calculated as trivalent, with its 4f electrons held in the core, so their moment and levels are left out. Its PAW file is pslibrary's, regenerated with an added f projector that was set by agreement with VASP.", "Tb's filled 4f level can really lie above the anions' bands, and narrow the gap greatly.", "The gap in r²SCAN is usually too narrow, unless a real 4f level lies inside it."], "structure": {"cell": {"a": 15.548, "b": 3.914, "c": 9.753, "beta": 98.17}, "sites": [["Tb", "4i", 0.0476, 0, 0.2586], ["Tb", "4i", 0.1943, 0, 0.675], ["Tb", "4i", 0.3926, 0, 0.0555], ["O", "4i", 0.4627, 0, 0.8623], ["N", "4i", 0.0952, 0, 0.811], ["Se", "4i", 0.2141, 0, 0.1497], ["Se", "4i", 0.3702, 0, 0.5289]], "relaxed_in": "r²SCAN", "starting_structure": "a calculated one from the Materials Project"}, "values": {"bulk_modulus_GPa": 80.5, "shear_modulus_GPa": 45.6, "young_modulus_GPa": 115, "poisson_ratio": 0.26, "elastically_stable": true, "elastic_constants_GPa": {"C11": 149, "C12": 46.7, "C13": 41.0, "C22": 169, "C23": 62.7, "C33": 144, "C44": 57.1, "C55": 29.0, "C66": 52.8, "C15": 11.2, "C25": 8.1, "C35": 22.5, "C46": 8.0}, "density_g_per_cm3": 7.52, "hydrostatic_bulk_modulus_GPa": 76.2, "bulk_modulus_bounds_GPa": [76.2, 84.8], "shear_modulus_bounds_GPa": [42.6, 48.6], "universal_anisotropy_index": 0.81, "bulk_over_shear_modulus": 1.77, "young_moduli_along_x_y_z_GPa": [131, 136, 105], "linear_compressibilities_along_x_y_z_per_TPa": [4.82, 2.91, 5.39], "longitudinal_sound_speed_km_per_s": 4.34, "transverse_sound_speed_km_per_s": 2.46, "mean_sound_speed_km_per_s": 2.74, "debye_temperature_K": 296, "minimum_lattice_thermal_conductivity_W_per_m_K": 0.68}, "ground_state": {"method": "r²SCAN", "program": "our DFT code", "energy_above_hull_meV_per_atom": 2, "magnetic_order_without_4f_moments": "none"}, "run_times": {"this_property": ["Our DFT code, r²SCAN relaxation in a fixed cell for the elastic constants, 9 runs (14 atoms, 81 k-points): from 20 s to 46 s (both of those: 5 steps) on 16 vCPUs (AMD EPYC), summing to 4.5 min."]}}